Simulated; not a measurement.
{"material": "amorphous Ge₃₄As₂₆Te₄₀", "nominal_atomic_percent": {"As": 26.0, "Ge": 34.0, "Te": 40.0}, "how_its_cells_were_made": "A learned potential (a NEP) cooled 6 melts of about 100 atoms (starting temperature 1200 K) at 0.7 K/ps, under 0.3 GPa, and another, PET-MAD, annealed them. VASP, in r²SCAN+rVV10 without spin, then relaxed each glass's atoms and volume at 0 K. The melts were cooled under a load, which was chosen to bring six trial glasses near their measured densities. So fast a quench leaves more disorder than a real glass has, and the composition may really crystallise or unmix.", "cell": "Number 2 of 6. One cell's values scatter about the glass's.", "atoms_in_the_cell": {"As": 26, "Ge": 34, "Te": 40}, "structure": {"method": "A learned potential's quench, last relaxed in r²SCAN+rVV10 by our DFT code.", "cubic_cell_side_angstrom": 14.363, "positions_angstrom": {"As": [[5.43, 3.44, 13.18], [2.82, 3.82, 3.51], [5.78, 0.78, 8.95], [5.2, 0.99, 1.87], [10.28, 4.05, 5.24], [5.97, 4.55, 1.85], [0.65, 5.85, 5.83], [2.1, 6.76, 14.36], [0.43, 5.92, 3.36], [6.09, 1.01, 12.96], [1.9, 11.46, 10.66], [7.34, 0.58, 10.88], [8.68, 1.57, 2.68], [7.86, 10.04, 9.23], [7.81, 3.81, 3.38], [0.17, 2.52, 11.1], [0.15, 2.49, 5.04], [6.37, 6.07, 9.04], [0.91, 10.57, 8.56], [2.2, 9.65, 2.82], [10.56, 9.75, 7.96], [6.95, 14.08, 3.05], [2.56, 7.38, 6.38], [2.31, 11.4, 6.7], [2.11, 3.85, 5.83], [14.29, 9.78, 1.89]], "Ge": [[5.98, 10.35, 1.73], [10.98, 13.41, 7.92], [11.47, 4.87, 12.63], [11.18, 0.19, 11.86], [1.53, 8.13, 8.55], [2.36, 2.33, 12.25], [3.78, 0.3, 12.36], [0.4, 8.48, 14.19], [7.48, 8.01, 7.86], [3.66, 13.4, 2.1], [7.49, 9.08, 11.42], [1.68, 9.44, 5.28], [3.95, 10.16, 10.29], [12.58, 9.56, 9.57], [11.21, 13.5, 1.18], [13.36, 7.89, 3.18], [11.05, 11.51, 6.3], [0.23, 4.94, 0.32], [12.83, 0.79, 2.16], [7.53, 4.42, 12.41], [13.65, 2.36, 7.32], [7.12, 6.58, 1.06], [9.84, 1.67, 4.9], [5.58, 10.75, 8.44], [12.89, 11.56, 4.56], [7.51, 6.57, 11.18], [2.34, 7.2, 2.4], [4.29, 9.51, 14.32], [1.17, 0.24, 4.96], [8.38, 2.84, 10.68], [4.48, 2.02, 3.97], [12.3, 4.51, 3.77], [11.26, 8.62, 11.66], [0.16, 12.7, 6.2]], "Te": [[9.16, 0.87, 7.34], [9.57, 0.46, 13.85], [13.44, 9.03, 5.57], [8.01, 4.11, 8.39], [1.28, 3.17, 8.84], [12.27, 7.54, 13.92], [10.38, 12.55, 10.32], [4.46, 5.91, 3.64], [0.2, 9.8, 11.88], [4.14, 3.75, 10.89], [14.21, 4.99, 11.95], [5.29, 7.1, 13.68], [11.03, 2.54, 10.69], [9.31, 9.71, 13.11], [3.35, 7.63, 10.38], [2.03, 2.92, 0.34], [12.04, 0.33, 4.65], [9.04, 4.92, 0.14], [9.79, 7.7, 6.57], [4.8, 11.6, 3.72], [7.41, 8.39, 2.91], [3.66, 13.88, 9.85], [11.62, 3.98, 7.49], [5.65, 10.8, 12.27], [8.93, 11.71, 4.75], [6.66, 13.01, 7.55], [12.58, 11.95, 13.92], [13.63, 14.19, 12.73], [11.04, 6.79, 2.94], [11.92, 3.15, 1.47], [13.52, 7.11, 8.9], [3.0, 12.7, 13.91], [1.08, 13.91, 2.43], [10.51, 11.25, 2.52], [10.2, 6.37, 10.58], [5.62, 9.17, 6.36], [7.36, 12.47, 0.92], [3.66, 0.25, 5.69], [13.51, 14.24, 8.35], [6.35, 3.09, 5.44]]}}, "density": {"method": "The volume that VASP's r²SCAN+rVV10 gave after the learned potential's quench.", "known_error": "It was about 4% under the measured density in 32 chalcogenide glasses and films.", "g_per_cm3": 5.34}, "thermal_conductivity": {"method": "Calculated by the harmonic theory of Allen and Feldman, in r²SCAN+rVV10 without spin, by our plane-wave PAW DFT code. That relaxed the cell's atoms again at its volume, to 0.003 eV/Å, and found its force constants by perturbation theory, at 300 eV and Γ. They were interpolated to 4×4×4 wavevectors. The long-ranged forces of the Born charges are left out in this cell, where the filled and empty levels at that k-point, which may be a defect's, lie within 0.5 eV, and the levels there are smeared by 0.05 eV. A mode's diffusivity sums its couplings to the others by the heat flux, and we gave that sum's delta function a Gaussian's standard deviation of 0.37 meV, which is four spacings of the lower half of the modes. The modes have Bose–Einstein statistics, and the structure is frozen at every temperature. Anharmonicity, the long free paths of sound waves, any electrons' heat and a film's interfaces are left out.", "known_error": "It usually reads low, and it failed its check on changes. For about 35 chalcogenide glasses and films at room temperature, it gave a median of about 0.75 of the measured value, and 0.6 to 1.15 for eight in ten. Most bulk selenides read about 0.7, as did Ge₂Sb₂Te₅, the best-measured film, while one laboratory's films and two Te-rich glasses mostly read high. It followed the changes among bulk Ge–Ga–Se glasses, but among like tellurides it did worse than assuming none. Other temperatures are unchecked, and many such glasses soften or crystallise below 600 K.", "at_300_k_w_per_m_k": 0.155, "along_x_y_and_z_at_300_k_w_per_m_k": [0.155, 0.158, 0.151], "by_temperature_w_per_m_k": {"100 K": 0.141, "150 K": 0.149, "200 K": 0.152, "250 K": 0.154, "300 K": 0.155, "400 K": 0.155, "500 K": 0.156, "600 K": 0.156}}, "run_times": ["r²SCAN+rVV10 relaxation, perturbation theory and Allen–Feldman sums in our DFT code (100 atoms): 990 s on 16 vCPUs (AMD EPYC)."]}